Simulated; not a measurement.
{"formula": "RbCoNpN3", "space_group": "P-1", "property": "relaxed structure and formation energy", "method": {"name": "r²SCAN", "program": "dft", "known_error": "On compounds of Pa to Cm in our tests, with or without rVV10, it missed over 50 measured formation enthalpies by 0.07 to 0.08 eV per atom and 147 volumes by 2.2% on average."}, "notes": ["A learned potential took the relaxation's first steps, and DFT finished it. No distortion of lower symmetry was looked for, except any that an order of spins or orbitals brings, so the crystal may be unstable against one.", "The values with spin–orbit coupling rest on a further run, with no atom moved and the spins started along c. All the others leave it out. With Pa to Cm we haven't tested the coupling's effect on the formation energy against measurement, and it can differ much between functionals and between programs.", "The hull is built from a list of measured and predicted phases of these elements, in the same method. Most of those were relaxed by a learned potential and then loosely by DFT, which in a few left the potential's cell as it was.", "In our tests the cohesive energies of 22 transition metals missed by 0.4 eV per atom on average, and a compound carries its elements' errors in proportion.", "In our tests the cohesive energies of Th to Cm missed by up to 1 eV per atom.", "A label such as N1 counts that element's sites, in the structure's order.", "Our list of phases has no other structure of this formula, so none was compared.", "A partly filled 5f shell has several states in r²SCAN, and a calculation can end in one that is up to 0.1 eV per atom above the lowest, with another gap and another ranking of the magnetic orders. An order of the 5f electrons can distort a crystal far more here than it really does: in our tests it strained a cubic one by 3.5%.", "The moments on neptunium are the spins alone, without the orbital moment, which opposes the spin and is usually as large or larger. The real moments on neptunium, and their order, may be quite different, or they may vanish.", "Neptunium has no stable isotope, so this crystal is radioactive.", "r²SCAN can choose the wrong magnetic order, or give one to a crystal that really has none.", "r²SCAN puts the magnetic metals Cr, Fe and Co too low in energy beside many of their compounds, so this crystal's energy above the hull may be too high."], "caution": "Some of these results are doubtful; see the notes after them.", "values": {"formation_energy_eV_per_atom": -0.675, "energy_above_hull_meV_per_atom": 42, "cohesive_energy_eV_per_atom": 4.71, "band_gap_eV": 0.1, "gap_is_direct": false, "least_direct_gap_eV": 0.16, "density_g_per_cm3": 6.58, "volume_Å3_per_atom": 17.81, "magnetic_order": "antiferromagnetic", "kind_of_order_is_decided_in_this_method": true, "net_moment_μB_per_formula_unit": 0.0, "formation_energy_with_spin_orbit_eV_per_atom": -0.698, "band_gap_with_spin_orbit_eV": 0.09, "dimensions_of_bonding": 3, "is_polar": false, "nearest_neighbours_Å": {"Co–N": 1.84, "Np–N": 2.02, "Rb–N": 3.09}, "neighbours": {"Rb": "7 N at 3.09 to 3.35 Å [1 more N at 3.68 Å]", "Co": "4 N at 1.84 to 1.93 Å, 2 Co at 2.38 and 2.41 Å and 2 Np at 2.94 and 3.00 Å", "Np": "6 N (2 at 2.02 to 2.03 and 4 at 2.34 to 2.42 Å, the nearest two 176° apart), 2 Co at 2.94 and 3.00 Å and 4 Np (1 at 3.42, 2 at 3.47 and 1 at 3.64 Å)", "N1": "1 Co at 1.93 Å, 2 Np at 2.03 and 2.34 Å and 3 Rb (1 at 3.14, 1 at 3.22 and 1 at 3.33 Å)", "N2": "3 Co (1 at 1.84, 1 at 1.89 and 1 at 1.90 Å), 1 Np at 2.34 Å and 2 Rb at 3.29 and 3.35 Å", "N3": "3 Np (1 at 2.02, 1 at 2.35 and 1 at 2.42 Å) and 2 Rb at 3.09 and 3.14 Å"}, "shortest_distances_of_other_pairs_Å": {"Rb–Co": 3.37, "Rb–Rb": 3.47, "Rb–Np": 3.9}, "lowest_mixture_of_other_formulas": [{"formula": "Np16N25", "space_group": "R3", "share_of_atoms": 0.427, "formation_energy_eV_per_atom": -1.52, "structure_is_by_analogy": true}, {"formula": "RbN2", "space_group": "Cmcm", "share_of_atoms": 0.359, "formation_energy_eV_per_atom": -0.19, "structure_is_from": "Alexandria"}, {"formula": "Co", "share_of_atoms": 0.167}, {"formula": "Rb", "share_of_atoms": 0.047}], "energy_above_that_mixture_meV_per_atom": 42}, "structure": {"cell": {"a": 3.468, "b": 7.887, "c": 8.205, "alpha": 72.43, "beta": 89.39, "gamma": 87.16}, "sites": [["Rb", "2i", 0.2347, 0.2035, 0.2663], ["Co", "2i", 0.2418, 0.0727, 0.9034], ["Np", "2i", 0.2671, 0.6669, 0.3433], ["N", "2i", 0.1959, 0.1647, 0.6584], ["N", "2i", 0.2683, 0.8489, 0.0596], ["N", "2i", 0.2868, 0.5121, 0.6371]], "relaxed_in": "r²SCAN", "before_relaxation": {"source": "a calculated one from the Alexandria database", "space_group": "P2_1/m", "cell": {"a": 7.96, "b": 3.481, "c": 8.187, "beta": 108.86}, "sites": [["Rb", "2e", 0.209, 0.25, 0.2373], ["Co", "2e", 0.0673, 0.25, 0.6008], ["Np", "2e", 0.6681, 0.25, 0.1546], ["N", "2e", 0.1677, 0.25, 0.8455], ["N", "2e", 0.5116, 0.25, 0.8698], ["N", "2e", 0.8483, 0.25, 0.4304]]}}, "notes_on_the_results": {"notes": ["The crystal's relaxation began in space group P2_1/m with 12 atoms in the primitive cell, and didn't keep that symmetry.", "Through its 4 N, Co shares edges with 2 Co and 2 Np, and corners with 2 Co (Co–N–Co 132°) and 1 Np. Through its 6 N, Np shares edges with 2 Co and 4 Np, and a corner with 1 Co. That count leaves out Rb.", "The formation energy is relative to bcc Rb, ferromagnetic fcc Co (lower in r²SCAN than its usual form), α-Np and N₂ molecules.", "Against the structure on which the magnetic orders were first compared, the lowest one's relaxation strains the crystal by up to 2.8% and shifts atoms by up to 0.19 Å.", "Its gap is called direct or indirect in the zone of the magnetic cell, which is twice as large as the crystal's primitive cell and folds its bands. r²SCAN puts the filled 5f levels of neptunium too high and the empty ones too low, so the real gap may be much wider than r²SCAN's.", "Spin–orbit coupling changes the gap by at most a third, and on average narrows the direct gaps by under a third of the least one, so the bands are taken not to be inverted by it."]}, "run_times": {"relaxation_and_ground_state": ["The learned potential PET-OMat, first guess at the structure, which DFT may not use (12 atoms): 7 s on 4 vCPUs (Intel Xeon).", "r²SCAN single point, 2 runs (12 atoms): 32 s (48 k-points, spin-polarised) and 46 s (150 k-points, light settings) on 4 vCPUs.", "r²SCAN single point, 75 runs (spin-polarised): from 18 s (24 atoms, 75 k-points, light settings) to 7.0 min (24 atoms, 100 k-points, light settings) on 16 vCPUs, summing to 1.9 h.", "r²SCAN relaxation, 6 runs (spin-polarised): from 73 s (24 atoms, 48 k-points, 2 steps) to 21 min (24 atoms, 90 k-points, 21 steps) on 16 vCPUs (Intel Xeon), summing to 73 min.", "r²SCAN single point with band energies, 3 runs (24 atoms, spin-polarised): from 37 s (36 k-points, bands at 14 k-points) to 3.5 min (240 k-points, bands at 148 k-points) on 16 vCPUs (Intel Xeon), summing to 6.7 min.", "r²SCAN+SOC single point with band energies, 2 runs (24 atoms, 36 k-points): 9.7 min (bands at 14 k-points) and 47 min (with a search for the band edges over many further k-points) on 16 vCPUs (Intel Xeon).", "Together these used 67 vCPU-hours."]}}